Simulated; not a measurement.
{"material": "amorphous Al₀.₅Ho₀.₅O₀.₉₁N₀.₃₉ on GaN", "family": "amorphous insulators on GaN and silicon carbide", "design": {"channel": "GaN", "host": "Al", "guest": "Ho", "share": 0.5, "nitrogen": 0.3}, "what": "one periodic stack of amorphous Al₀.₅Ho₀.₅O₀.₉₁N₀.₃₉ and GaN(0001), with two interfaces", "formula": "Al25Ga120Ho25H18N142O51", "method": "Quenched from the melt with the learned potential PET-MAD, and partly relaxed in r²SCAN (our DFT code) with the channel's inner planes held. The barriers use this stack's line-up, HSE06 edges for the channel, and dielectric-dependent PBE0 edges for the vibrating glass. The channel is two mirrored halves, whose backs are capped with hydrogen and face each other across a gap.", "check_against_measurements": {"summary": "Barriers for holes were compared with 18 photoemission values from three groups, mostly of simple oxides on GaN. A change of insulator within one group's values was 0.63 eV off, against 1.03 eV for predicting no change, but among the metal oxides alone it was hardly better than predicting no change. Barriers for electrons failed the same check (1.6 eV off, no better than no change), and oxynitrides, the interface's own dipole and the other properties are unchecked.", "properties": {"barrier for holes": {"bar": "missed, with an error in a change of 0.63 eV, where 0.5 was allowed and predicting no change gives 1.03", "least_change_taken_as_resolved": "0.65 eV"}}, "failed": {"barrier for electrons": "an error in a change of 1.63 eV, against a bar of 0.50 and 1.60 for predicting no change"}}, "known_limit": "Against 12 measured cases on GaN and SiC, ten of this method's conduction edges were within about 0.8 eV, as often high as low. MgO's was about 3 eV too low, and that of an oxide of Al and Ti 1.5 eV too high. So a change in the barrier for electrons between insulators was no better than predicting none. Where our DFT code holds a lanthanide's 4f shell in the core, it uses pslibrary's PAW files with an added f projector. That projector was set by agreement with VASP, so a repeat in VASP isn't wholly independent.", "caveats": ["The learned potential treated Ho as Y. DFT has Ho with its 4f shell in the core, so the edges leave out any 4f levels.", "By our own rule, a cell is partly crystallised if its cations' strongest Bragg peak is over half a perfect crystal's. Glassy ones have 0.15 to 0.4 of it, and some lie between.", "The hybrid's gaps of these glasses can miss those of real films by about 2 eV either way. Silica's is 9.9 eV against a measured 8.9 (Afanas'ev and Stesmans, 2000), and MgO's barriers on GaN are 2.3 eV for holes and 0.1 for electrons, against a measured 1.2 and 2.8 (Supardan and colleagues, 2019)."], "against_photoemission": "This very pair wasn't compared. In the check's Al₂O₃ on GaN, the insulator's conduction edge over the channel's valence edge is 0.13 eV above the median of 3 series of measurements (whose values span 0.8 eV), and the barrier for holes is within 0.1 eV of the median of 2 series of measurements (whose values span 0.8 eV). In the check's Al₀.₆₄Ti₀.₃₆O₁.₆₈ on GaN, the insulator's conduction edge over the channel's valence edge is 1.55 eV above one group's measured value, and the barrier for holes is 0.66 eV above one group's measured value. Nitrogen moves the valence edge, and this design may miss by another amount.", "quench_ps": 13.8, "partly_crystallised": false, "strongest_bragg_peak_of_the_cations": 0.169, "barriers_ev": {"electrons": 1.729, "holes": -0.434}, "r2scan_gap_at_one_k_point_ev": 0.978, "largest_force_left_ev_angstrom": 0.046, "structure_from_learned_potential": {"lattice_angstrom": [[9.567, 5.524, 0.0], [-9.567, 5.524, 0.0], [0.0, 0.0, 46.796]], "sites_fractional": [["Ga", 0.0002, 0.4951, 0.5983], ["Ga", 0.166, 0.8304, 0.6], ["Ga", 0.0048, 0.9986, 0.597], ["Ga", 0.1739, 0.3285, 0.6001], ["Ga", 0.3348, 0.6594, 0.5988], ["Ga", 0.3378, 0.1602, 0.6033], ["Ga", 0.5058, 0.4951, 0.5981], ["Ga", 0.6653, 0.8293, 0.5962], ["Ga", 0.4985, 0.9932, 0.6027], ["Ga", 0.6696, 0.3311, 0.6011], ["Ga", 0.8348, 0.6657, 0.5977], ["Ga", 0.8343, 0.1608, 0.598], ["N", 0.1684, 0.6631, 0.5869], ["N", 0.3357, 0.996, 0.5867], ["N", 0.174, 0.1634, 0.586], ["N", 0.3369, 0.4958, 0.5853], ["N", 0.4974, 0.8295, 0.5855], ["N", 0.5023, 0.3253, 0.5867], ["N", 0.668, 0.664, 0.5849], ["N", 0.8355, 0.9958, 0.5846], ["N", 0.6658, 0.1624, 0.5876], ["N", 0.8328, 0.4953, 0.5855], ["N", 0.0017, 0.8311, 0.585], ["N", 0.0042, 0.3286, 0.5863], ["Ga", 0.1672, 0.6668, 0.5442], ["Ga", 0.334, 0.0003, 0.545], ["Ga", 0.1689, 0.1669, 0.5442], ["Ga", 0.3335, 0.4994, 0.5438], ["Ga", 0.499, 0.8336, 0.5438], ["Ga", 0.4997, 0.331, 0.5445], ["Ga", 0.6666, 0.666, 0.5433], ["Ga", 0.834, 0.9998, 0.5431], ["Ga", 0.6656, 0.1659, 0.5448], ["Ga", 0.8325, 0.4986, 0.5438], ["Ga", 0.0007, 0.8331, 0.5434], ["Ga", 0.0011, 0.3327, 0.5441], ["N", 0.0, 0.5, 0.5304], ["N", 0.1667, 0.8333, 0.5304], ["N", 0.0, 0.0, 0.5304], ["N", 0.1667, 0.3333, 0.5304], ["N", 0.3333, 0.6667, 0.5304], ["N", 0.3333, 0.1667, 0.5304], ["N", 0.5, 0.5, 0.5304], ["N", 0.6667, 0.8333, 0.5304], ["N", 0.5, 0.0, 0.5304], ["N", 0.6667, 0.3333, 0.5304], ["N", 0.8333, 0.6667, 0.5304], ["N", 0.8333, 0.1667, 0.5304], ["Ga", 0.0, 0.5, 0.4886], ["Ga", 0.1667, 0.8333, 0.4886], ["Ga", 0.0, 0.0, 0.4886], ["Ga", 0.1667, 0.3333, 0.4886], ["Ga", 0.3333, 0.6667, 0.4886], ["Ga", 0.3333, 0.1667, 0.4886], ["Ga", 0.5, 0.5, 0.4886], ["Ga", 0.6667, 0.8333, 0.4886], ["Ga", 0.5, 0.0, 0.4886], ["Ga", 0.6667, 0.3333, 0.4886], ["Ga", 0.8333, 0.6667, 0.4886], ["Ga", 0.8333, 0.1667, 0.4886], ["N", 0.1667, 0.6667, 0.4749], ["N", 0.3333, 1.0, 0.4749], ["N", 0.1667, 0.1667, 0.4749], ["N", 0.3333, 0.5, 0.4749], ["N", 0.5, 0.8333, 0.4749], ["N", 0.5, 0.3333, 0.4749], ["N", 0.6667, 0.6667, 0.4749], ["N", 0.8333, 1.0, 0.4749], ["N", 0.6667, 0.1667, 0.4749], ["N", 0.8333, 0.5, 0.4749], ["N", 0.0, 0.8333, 0.4749], ["N", 1.0, 0.3333, 0.4749], ["Ga", 0.1667, 0.6667, 0.4331], ["Ga", 0.3333, 1.0, 0.4331], ["Ga", 0.1667, 0.1667, 0.4331], ["Ga", 0.3333, 0.5, 0.4331], ["Ga", 0.5, 0.8333, 0.4331], ["Ga", 0.5, 0.3333, 0.4331], ["Ga", 0.6667, 0.6667, 0.4331], ["Ga", 0.8333, 1.0, 0.4331], ["Ga", 0.6667, 0.1667, 0.4331], ["Ga", 0.8333, 0.5, 0.4331], ["Ga", 0.0, 0.8333, 0.4331], ["Ga", 1.0, 0.3333, 0.4331], ["N", 0.0, 0.5, 0.4194], ["N", 0.1667, 0.8333, 0.4194], ["N", 0.0, 0.0, 0.4194], ["N", 0.1667, 0.3333, 0.4194], ["N", 0.3333, 0.6667, 0.4194], ["N", 0.3333, 0.1667, 0.4194], ["N", 0.5, 0.5, 0.4194], ["N", 0.6667, 0.8333, 0.4194], ["N", 0.5, 0.0, 0.4194], ["N", 0.6667, 0.3333, 0.4194], ["N", 0.8333, 0.6667, 0.4194], ["N", 0.8333, 0.1667, 0.4194], ["Ga", 0.0, 0.5, 0.3776], ["Ga", 0.1667, 0.8333, 0.3776], ["Ga", 0.0, 0.0, 0.3776], ["Ga", 0.1667, 0.3333, 0.3776], ["Ga", 0.3333, 0.6667, 0.3776], ["Ga", 0.3333, 0.1667, 0.3776], ["Ga", 0.5, 0.5, 0.3776], ["Ga", 0.6667, 0.8333, 0.3776], ["Ga", 0.5, 0.0, 0.3776], ["Ga", 0.6667, 0.3333, 0.3776], ["Ga", 0.8333, 0.6667, 0.3776], ["Ga", 0.8333, 0.1667, 0.3776], ["N", 0.1667, 0.6667, 0.3639], ["N", 0.3333, 1.0, 0.3639], ["N", 0.1667, 0.1667, 0.3639], ["N", 0.3333, 0.5, 0.3639], ["N", 0.5, 0.8333, 0.3639], ["N", 0.5, 0.3333, 0.3639], ["N", 0.6667, 0.6667, 0.3639], ["N", 0.8333, 1.0, 0.3639], ["N", 0.6667, 0.1667, 0.3639], ["N", 0.8333, 0.5, 0.3639], ["N", 0.0, 0.8333, 0.3639], ["N", 1.0, 0.3333, 0.3639], ["H", 0.3333, 1.0, 0.3421], ["H", 0.1667, 0.1667, 0.3421], ["H", 0.3333, 0.5, 0.3421], ["H", 0.5, 0.8333, 0.3421], ["H", 0.6667, 0.6667, 0.3421], ["H", 0.6667, 0.1667, 0.3421], ["H", 0.8333, 0.5, 0.3421], ["H", 0.0, 0.8333, 0.3421], ["H", 1.0, 0.3333, 0.3421], ["Ga", 0.0056, 0.511, 0.003], ["Ga", 0.1614, 0.841, 0.9986], ["Ga", 0.9959, 0.0057, 0.9993], ["Ga", 0.1682, 0.3396, 0.0032], ["Ga", 0.3354, 0.6771, 0.0031], ["Ga", 0.3344, 0.1814, 0.0013], ["Ga", 0.4995, 0.5119, 0.9974], ["Ga", 0.6665, 0.8407, 0.9974], ["Ga", 0.5057, 0.0081, 0.9973], ["Ga", 0.6702, 0.3427, 0.0019], ["Ga", 0.829, 0.6703, 0.9974], ["Ga", 0.8377, 0.1773, 0.002], ["N", 0.1697, 0.6817, 0.0146], ["N", 0.3342, 0.0081, 0.0106], ["N", 0.1628, 0.1687, 0.0142], ["N", 0.3341, 0.507, 0.0147], ["N", 0.5044, 0.8455, 0.014], ["N", 0.5027, 0.3452, 0.0134], ["N", 0.6663, 0.6735, 0.0126], ["N", 0.8325, 0.0069, 0.0134], ["N", 0.668, 0.1731, 0.0134], ["N", 0.8359, 0.5097, 0.0148], ["N", 0.9963, 0.8388, 0.0125], ["N", 0.0026, 0.341, 0.0154], ["Ga", 0.1673, 0.6691, 0.0561], ["Ga", 0.3338, 0.0003, 0.0544], ["Ga", 0.1654, 0.1658, 0.056], ["Ga", 0.3347, 0.5011, 0.056], ["Ga", 0.5022, 0.836, 0.0553], ["Ga", 0.5007, 0.3359, 0.0554], ["Ga", 0.6668, 0.6675, 0.0544], ["Ga", 0.8327, 0.9997, 0.0553], ["Ga", 0.6663, 0.1667, 0.0555], ["Ga", 0.8336, 0.502, 0.0559], ["Ga", 0.999, 0.8332, 0.0548], ["Ga", 0.0001, 0.3339, 0.0567], ["N", 0.0, 0.5, 0.0692], ["N", 0.1667, 0.8333, 0.0692], ["N", 0.0, 0.0, 0.0692], ["N", 0.1667, 0.3333, 0.0692], ["N", 0.3333, 0.6667, 0.0692], ["N", 0.3333, 0.1667, 0.0692], ["N", 0.5, 0.5, 0.0692], ["N", 0.6667, 0.8333, 0.0692], ["N", 0.5, 0.0, 0.0692], ["N", 0.6667, 0.3333, 0.0692], ["N", 0.8333, 0.6667, 0.0692], ["N", 0.8333, 0.1667, 0.0692], ["Ga", 0.0, 0.5, 0.111], ["Ga", 0.1667, 0.8333, 0.111], ["Ga", 0.0, 0.0, 0.111], ["Ga", 0.1667, 0.3333, 0.111], ["Ga", 0.3333, 0.6667, 0.111], ["Ga", 0.3333, 0.1667, 0.111], ["Ga", 0.5, 0.5, 0.111], ["Ga", 0.6667, 0.8333, 0.111], ["Ga", 0.5, 0.0, 0.111], ["Ga", 0.6667, 0.3333, 0.111], ["Ga", 0.8333, 0.6667, 0.111], ["Ga", 0.8333, 0.1667, 0.111], ["N", 0.1667, 0.6667, 0.1247], ["N", 0.3333, 1.0, 0.1247], ["N", 0.1667, 0.1667, 0.1247], ["N", 0.3333, 0.5, 0.1247], ["N", 0.5, 0.8333, 0.1247], ["N", 0.5, 0.3333, 0.1247], ["N", 0.6667, 0.6667, 0.1247], ["N", 0.8333, 1.0, 0.1247], ["N", 0.6667, 0.1667, 0.1247], ["N", 0.8333, 0.5, 0.1247], ["N", 0.0, 0.8333, 0.1247], ["N", 1.0, 0.3333, 0.1247], ["Ga", 0.1667, 0.6667, 0.1665], ["Ga", 0.3333, 1.0, 0.1665], ["Ga", 0.1667, 0.1667, 0.1665], ["Ga", 0.3333, 0.5, 0.1665], ["Ga", 0.5, 0.8333, 0.1665], ["Ga", 0.5, 0.3333, 0.1665], ["Ga", 0.6667, 0.6667, 0.1665], ["Ga", 0.8333, 1.0, 0.1665], ["Ga", 0.6667, 0.1667, 0.1665], ["Ga", 0.8333, 0.5, 0.1665], ["Ga", 0.0, 0.8333, 0.1665], ["Ga", 1.0, 0.3333, 0.1665], ["N", 0.0, 0.5, 0.1802], ["N", 0.1667, 0.8333, 0.1802], ["N", 0.0, 0.0, 0.1802], ["N", 0.1667, 0.3333, 0.1802], ["N", 0.3333, 0.6667, 0.1802], ["N", 0.3333, 0.1667, 0.1802], ["N", 0.5, 0.5, 0.1802], ["N", 0.6667, 0.8333, 0.1802], ["N", 0.5, 0.0, 0.1802], ["N", 0.6667, 0.3333, 0.1802], ["N", 0.8333, 0.6667, 0.1802], ["N", 0.8333, 0.1667, 0.1802], ["Ga", 0.0, 0.5, 0.222], ["Ga", 0.1667, 0.8333, 0.222], ["Ga", 0.0, 0.0, 0.222], ["Ga", 0.1667, 0.3333, 0.222], ["Ga", 0.3333, 0.6667, 0.222], ["Ga", 0.3333, 0.1667, 0.222], ["Ga", 0.5, 0.5, 0.222], ["Ga", 0.6667, 0.8333, 0.222], ["Ga", 0.5, 0.0, 0.222], ["Ga", 0.6667, 0.3333, 0.222], ["Ga", 0.8333, 0.6667, 0.222], ["Ga", 0.8333, 0.1667, 0.222], ["N", 0.1667, 0.6667, 0.2357], ["N", 0.3333, 1.0, 0.2357], ["N", 0.1667, 0.1667, 0.2357], ["N", 0.3333, 0.5, 0.2357], ["N", 0.5, 0.8333, 0.2357], ["N", 0.5, 0.3333, 0.2357], ["N", 0.6667, 0.6667, 0.2357], ["N", 0.8333, 1.0, 0.2357], ["N", 0.6667, 0.1667, 0.2357], ["N", 0.8333, 0.5, 0.2357], ["N", 0.0, 0.8333, 0.2357], ["N", 1.0, 0.3333, 0.2357], ["H", 0.3333, 1.0, 0.2575], ["H", 0.1667, 0.1667, 0.2575], ["H", 0.3333, 0.5, 0.2575], ["H", 0.5, 0.8333, 0.2575], ["H", 0.6667, 0.6667, 0.2575], ["H", 0.6667, 0.1667, 0.2575], ["H", 0.8333, 0.5, 0.2575], ["H", 0.0, 0.8333, 0.2575], ["H", 1.0, 0.3333, 0.2575], ["O", 0.705, 0.3674, 0.9628], ["Al", 0.558, 0.7342, 0.8357], ["N", 0.0922, 0.429, 0.9119], ["Ho", 0.9229, 0.623, 0.7312], ["N", 0.4747, 0.5208, 0.9565], ["O", 0.1601, 0.842, 0.6391], ["N", 0.3113, 0.3363, 0.9048], ["O", 0.6895, 0.3498, 0.6436], ["O", 0.1615, 0.3339, 0.9626], ["Ho", 0.375, 0.5722, 0.7843], ["Al", 0.3182, 0.9644, 0.6564], ["O", 0.5176, 0.0488, 0.9575], ["N", 0.7953, 0.0773, 0.909], ["N", 0.856, 0.1803, 0.6933], ["O", 0.9418, 0.8692, 0.9062], ["O", 0.3655, 0.6459, 0.6397], ["Ho", 0.8157, 0.8347, 0.7854], ["O", 0.9749, 0.4767, 0.6377], ["O", 0.8333, 0.1381, 0.6379], ["O", 0.603, 0.2571, 0.7008], ["Ho", 0.6969, 0.2111, 0.9298], ["Al", 0.6706, 0.346, 0.7342], ["Ho", 0.3385, 0.0523, 0.9397], ["O", 0.8672, 0.1934, 0.9609], ["Al", 0.3153, 0.3564, 0.9444], ["O", 0.4749, 0.295, 0.8561], ["Ho", 0.623, 0.4832, 0.9285], ["Al", 0.0831, 0.3906, 0.8273], ["Ho", 0.5948, 0.9127, 0.8848], ["Al", 0.8693, 0.5138, 0.9501], ["Ho", 0.0182, 0.3326, 0.6621], ["N", 0.0558, 0.2527, 0.8541], ["Al", 0.4352, 0.2428, 0.7735], ["Ho", 0.6013, 0.6812, 0.716], ["Al", 0.1711, 0.1544, 0.6557], ["O", 0.427, 0.766, 0.8508], ["Al", 0.812, 0.0071, 0.944], ["N", 0.6805, 0.5267, 0.7357], ["O", 0.4604, 0.416, 0.7848], ["N", 0.3579, 0.2008, 0.7386], ["O", 0.2612, 0.6952, 0.7954], ["O", 0.4611, 0.5467, 0.842], ["Ho", 0.4958, 0.3292, 0.6718], ["Ho", 0.271, 0.2561, 0.8272], ["O", 0.7513, 0.8449, 0.7434], ["O", 0.9168, 0.3046, 0.8049], ["O", 0.9926, 0.8434, 0.7171], ["Ho", 0.2094, 0.9666, 0.7313], ["Al", 0.4932, 0.6982, 0.9462], ["N", 0.1971, 0.3279, 0.6407], ["O", 0.5249, 0.2487, 0.9147], ["O", 0.1645, 0.7194, 0.7401], ["N", 0.1449, 0.55, 0.8485], ["N", 0.8399, 0.6604, 0.9561], ["Al", 0.802, 0.7653, 0.8816], ["Al", 0.199, 0.9664, 0.8097], ["O", 0.4224, 0.704, 0.9112], ["Al", 0.0283, 0.3625, 0.9487], ["O", 0.3273, 0.2144, 0.9618], ["O", 0.6638, 0.8529, 0.6358], ["O", 0.4954, 0.7767, 0.6894], ["Al", 0.0132, 0.2333, 0.782], ["Al", 0.1263, 0.7137, 0.7777], ["Ho", 0.1107, 0.8859, 0.8711], ["O", 0.0006, 0.0114, 0.6379], ["Ho", 0.2783, 0.6749, 0.7092], ["Al", 0.8499, 0.5162, 0.6517], ["O", 0.3904, 0.5963, 0.7383], ["Al", 0.2649, 0.7223, 0.8329], ["N", 0.0202, 0.5111, 0.9631], ["Al", 0.3623, 0.4874, 0.6522], ["Al", 0.829, 0.9797, 0.6509], ["O", 0.1096, 0.4523, 0.7016], ["Al", 0.9525, 0.3165, 0.7218], ["Ho", 0.1951, 0.6576, 0.932], ["O", 0.8189, 0.4438, 0.9146], ["O", 0.9614, 0.9863, 0.9583], ["Ho", 0.5619, 0.1887, 0.8283], ["N", 0.3303, 0.1409, 0.6451], ["N", 0.3634, 0.1326, 0.8047], ["O", 0.8493, 0.3881, 0.7322], ["O", 0.5843, 0.7582, 0.7992], ["N", 0.1334, 0.1295, 0.6934], ["N", 0.7203, 0.8434, 0.8579], ["N", 0.1026, 0.8686, 0.7785], ["Al", 0.3952, 0.2397, 0.8903], ["O", 0.7327, 0.6162, 0.8012], ["O", 0.9578, 0.5617, 0.7803], ["Ho", 0.6699, 0.1518, 0.6715], ["O", 0.2291, 0.8594, 0.8359], ["O", 0.142, 0.8601, 0.9563], ["O", 0.1219, 0.029, 0.8362], ["O", 0.6573, 0.6032, 0.8916], ["O", 0.7655, 0.4001, 0.8333], ["O", 0.9104, 0.0585, 0.7966], ["Ho", 0.2505, 0.3141, 0.7235], ["Ho", 0.0515, 0.2142, 0.8983], ["N", 0.6599, 0.8499, 0.9571], ["N", 0.025, 0.2329, 0.744], ["Ho", 0.8455, 0.0838, 0.8384], ["O", 0.8444, 0.6585, 0.6364], ["O", 0.2778, 0.8971, 0.6918], ["N", 0.4825, 0.9676, 0.6439], ["O", 0.1163, 0.7195, 0.8969], ["O", 0.5064, 0.4833, 0.6373], ["O", 0.6432, 0.0725, 0.8513], ["Ho", 0.9865, 0.8194, 0.6706], ["Al", 0.6401, 0.4949, 0.7743], ["O", 0.8873, 0.688, 0.8615], ["Ho", 0.6633, 0.5263, 0.8444], ["Ho", 0.9659, 0.5288, 0.8759], ["Al", 0.502, 0.814, 0.6531], ["O", 0.816, 0.8772, 0.6805], ["O", 0.2787, 0.0569, 0.8956], ["Ho", 0.3102, 0.5312, 0.8785], ["Ho", 0.9192, 0.0258, 0.7168], ["Al", 0.8307, 0.4066, 0.7963], ["N", 0.1836, 0.3618, 0.7991], ["Al", 0.9672, 0.8363, 0.9429], ["N", 0.6472, 0.3214, 0.7772], ["O", 0.3512, 0.6998, 0.9644], ["O", 0.4044, 0.4597, 0.6876], ["O", 0.9088, 0.5957, 0.6848]]}, "structure_after_r2scan": {"lattice_angstrom": [[9.567, 5.524, 0.0], [-9.567, 5.524, 0.0], [0.0, 0.0, 46.796]], "sites_fractional": [["Ga", 0.0002, 0.4944, 0.5982], ["Ga", 0.1641, 0.8299, 0.6003], ["Ga", 0.0003, 0.9975, 0.5988], ["Ga", 0.1733, 0.3261, 0.6003], ["Ga", 0.3347, 0.6577, 0.5992], ["Ga", 0.3361, 0.1578, 0.6036], ["Ga", 0.5054, 0.4947, 0.5987], ["Ga", 0.6675, 0.8325, 0.5991], ["Ga", 0.496, 0.99, 0.6033], ["Ga", 0.6687, 0.3301, 0.6008], ["Ga", 0.8345, 0.6654, 0.5983], ["Ga", 0.8327, 0.1603, 0.5975], ["N", 0.1686, 0.6629, 0.587], ["N", 0.3347, 0.9943, 0.5868], ["N", 0.1715, 0.1601, 0.5863], ["N", 0.3363, 0.4941, 0.5854], ["N", 0.4984, 0.8281, 0.5862], ["N", 0.5012, 0.3249, 0.5868], ["N", 0.6676, 0.6658, 0.5859], ["N", 0.8339, 0.995, 0.5847], ["N", 0.663, 0.1607, 0.5874], ["N", 0.8326, 0.4949, 0.5855], ["N", 0.0003, 0.8316, 0.5853], ["N", 0.0043, 0.3284, 0.586], ["Ga", 0.1674, 0.667, 0.5445], ["Ga", 0.3341, 0.0001, 0.5452], ["Ga", 0.1682, 0.166, 0.5446], ["Ga", 0.3335, 0.4991, 0.544], ["Ga", 0.4997, 0.8336, 0.5445], ["Ga", 0.4995, 0.331, 0.5448], ["Ga", 0.6666, 0.6669, 0.5441], ["Ga", 0.8336, 0.999, 0.5435], ["Ga", 0.6648, 0.1656, 0.5449], ["Ga", 0.8325, 0.4988, 0.5439], ["Ga", 0.0005, 0.8337, 0.544], ["Ga", 0.0013, 0.3328, 0.5442], ["N", 0.0, 0.5, 0.5304], ["N", 0.1667, 0.8333, 0.5304], ["N", 0.0, 0.0, 0.5304], ["N", 0.1667, 0.3333, 0.5304], ["N", 0.3333, 0.6667, 0.5304], ["N", 0.3333, 0.1667, 0.5304], ["N", 0.5, 0.5, 0.5304], ["N", 0.6667, 0.8333, 0.5304], ["N", 0.5, 0.0, 0.5304], ["N", 0.6667, 0.3333, 0.5304], ["N", 0.8333, 0.6667, 0.5304], ["N", 0.8333, 0.1667, 0.5304], ["Ga", 0.0, 0.5, 0.4886], ["Ga", 0.1667, 0.8333, 0.4886], ["Ga", 0.0, 0.0, 0.4886], ["Ga", 0.1667, 0.3333, 0.4886], ["Ga", 0.3333, 0.6667, 0.4886], ["Ga", 0.3333, 0.1667, 0.4886], ["Ga", 0.5, 0.5, 0.4886], ["Ga", 0.6667, 0.8333, 0.4886], ["Ga", 0.5, 0.0, 0.4886], ["Ga", 0.6667, 0.3333, 0.4886], ["Ga", 0.8333, 0.6667, 0.4886], ["Ga", 0.8333, 0.1667, 0.4886], ["N", 0.1667, 0.6667, 0.4749], ["N", 0.3333, 1.0, 0.4749], ["N", 0.1667, 0.1667, 0.4749], ["N", 0.3333, 0.5, 0.4749], ["N", 0.5, 0.8333, 0.4749], ["N", 0.5, 0.3333, 0.4749], ["N", 0.6667, 0.6667, 0.4749], ["N", 0.8333, 1.0, 0.4749], ["N", 0.6667, 0.1667, 0.4749], ["N", 0.8333, 0.5, 0.4749], ["N", 0.0, 0.8333, 0.4749], ["N", 1.0, 0.3333, 0.4749], ["Ga", 0.1667, 0.6667, 0.4331], ["Ga", 0.3333, 1.0, 0.4331], ["Ga", 0.1667, 0.1667, 0.4331], ["Ga", 0.3333, 0.5, 0.4331], ["Ga", 0.5, 0.8333, 0.4331], ["Ga", 0.5, 0.3333, 0.4331], ["Ga", 0.6667, 0.6667, 0.4331], ["Ga", 0.8333, 1.0, 0.4331], ["Ga", 0.6667, 0.1667, 0.4331], ["Ga", 0.8333, 0.5, 0.4331], ["Ga", 0.0, 0.8333, 0.4331], ["Ga", 1.0, 0.3333, 0.4331], ["N", 0.0, 0.5, 0.4194], ["N", 0.1667, 0.8333, 0.4194], ["N", 0.0, 0.0, 0.4194], ["N", 0.1667, 0.3333, 0.4194], ["N", 0.3333, 0.6667, 0.4194], ["N", 0.3333, 0.1667, 0.4194], ["N", 0.5, 0.5, 0.4194], ["N", 0.6667, 0.8333, 0.4194], ["N", 0.5, 0.0, 0.4194], ["N", 0.6667, 0.3333, 0.4194], ["N", 0.8333, 0.6667, 0.4194], ["N", 0.8333, 0.1667, 0.4194], ["Ga", 0.0, 0.5, 0.3776], ["Ga", 0.1667, 0.8333, 0.3776], ["Ga", 0.0, 0.0, 0.3776], ["Ga", 0.1667, 0.3333, 0.3776], ["Ga", 0.3333, 0.6667, 0.3776], ["Ga", 0.3333, 0.1667, 0.3776], ["Ga", 0.5, 0.5, 0.3776], ["Ga", 0.6667, 0.8333, 0.3776], ["Ga", 0.5, 0.0, 0.3776], ["Ga", 0.6667, 0.3333, 0.3776], ["Ga", 0.8333, 0.6667, 0.3776], ["Ga", 0.8333, 0.1667, 0.3776], ["N", 0.1667, 0.6667, 0.3639], ["N", 0.3333, 1.0, 0.3639], ["N", 0.1667, 0.1667, 0.3639], ["N", 0.3333, 0.5, 0.3639], ["N", 0.5, 0.8333, 0.3639], ["N", 0.5, 0.3333, 0.3639], ["N", 0.6667, 0.6667, 0.3639], ["N", 0.8333, 1.0, 0.3639], ["N", 0.6667, 0.1667, 0.3639], ["N", 0.8333, 0.5, 0.3639], ["N", 0.0, 0.8333, 0.3639], ["N", 1.0, 0.3333, 0.3639], ["H", 0.3333, 1.0, 0.3421], ["H", 0.1667, 0.1667, 0.3421], ["H", 0.3333, 0.5, 0.3421], ["H", 0.5, 0.8333, 0.3421], ["H", 0.6667, 0.6667, 0.3421], ["H", 0.6667, 0.1667, 0.3421], ["H", 0.8333, 0.5, 0.3421], ["H", 0.0, 0.8333, 0.3421], ["H", 1.0, 0.3333, 0.3421], ["Ga", 0.0045, 0.5074, 0.0021], ["Ga", 0.1592, 0.8379, 0.9981], ["Ga", 0.9939, 0.002, 0.9987], ["Ga", 0.167, 0.3367, 0.0029], ["Ga", 0.3336, 0.6743, 0.0025], ["Ga", 0.3326, 0.1773, 0.001], ["Ga", 0.4976, 0.5077, 0.997], ["Ga", 0.6639, 0.8363, 0.9971], ["Ga", 0.5037, 0.0052, 0.9972], ["Ga", 0.6691, 0.3392, 0.0015], ["Ga", 0.8274, 0.6658, 0.9969], ["Ga", 0.8359, 0.1736, 0.0015], ["N", 0.1679, 0.6786, 0.0142], ["N", 0.3324, 0.0049, 0.0108], ["N", 0.1611, 0.1656, 0.014], ["N", 0.3327, 0.5045, 0.0145], ["N", 0.5025, 0.8425, 0.0139], ["N", 0.5014, 0.3415, 0.0132], ["N", 0.665, 0.6698, 0.0124], ["N", 0.831, 0.0036, 0.0131], ["N", 0.6669, 0.1701, 0.0133], ["N", 0.8352, 0.5062, 0.0145], ["N", 0.9944, 0.8359, 0.0124], ["N", 0.0012, 0.3377, 0.0151], ["Ga", 0.1671, 0.6689, 0.0557], ["Ga", 0.3334, 0.9998, 0.0543], ["Ga", 0.165, 0.1654, 0.0557], ["Ga", 0.3345, 0.5009, 0.0558], ["Ga", 0.5018, 0.8356, 0.0551], ["Ga", 0.5006, 0.3356, 0.0552], ["Ga", 0.6666, 0.667, 0.0542], ["Ga", 0.8325, 0.9994, 0.055], ["Ga", 0.6661, 0.1664, 0.0553], ["Ga", 0.8336, 0.5018, 0.0556], ["Ga", 0.9986, 0.8329, 0.0546], ["Ga", 0.9999, 0.3337, 0.0564], ["N", 0.0, 0.5, 0.0692], ["N", 0.1667, 0.8333, 0.0692], ["N", 0.0, 0.0, 0.0692], ["N", 0.1667, 0.3333, 0.0692], ["N", 0.3333, 0.6667, 0.0692], ["N", 0.3333, 0.1667, 0.0692], ["N", 0.5, 0.5, 0.0692], ["N", 0.6667, 0.8333, 0.0692], ["N", 0.5, 0.0, 0.0692], ["N", 0.6667, 0.3333, 0.0692], ["N", 0.8333, 0.6667, 0.0692], ["N", 0.8333, 0.1667, 0.0692], ["Ga", 0.0, 0.5, 0.111], ["Ga", 0.1667, 0.8333, 0.111], ["Ga", 0.0, 0.0, 0.111], ["Ga", 0.1667, 0.3333, 0.111], ["Ga", 0.3333, 0.6667, 0.111], ["Ga", 0.3333, 0.1667, 0.111], ["Ga", 0.5, 0.5, 0.111], ["Ga", 0.6667, 0.8333, 0.111], ["Ga", 0.5, 0.0, 0.111], ["Ga", 0.6667, 0.3333, 0.111], ["Ga", 0.8333, 0.6667, 0.111], ["Ga", 0.8333, 0.1667, 0.111], ["N", 0.1667, 0.6667, 0.1247], ["N", 0.3333, 1.0, 0.1247], ["N", 0.1667, 0.1667, 0.1247], ["N", 0.3333, 0.5, 0.1247], ["N", 0.5, 0.8333, 0.1247], ["N", 0.5, 0.3333, 0.1247], ["N", 0.6667, 0.6667, 0.1247], ["N", 0.8333, 1.0, 0.1247], ["N", 0.6667, 0.1667, 0.1247], ["N", 0.8333, 0.5, 0.1247], ["N", 0.0, 0.8333, 0.1247], ["N", 1.0, 0.3333, 0.1247], ["Ga", 0.1667, 0.6667, 0.1665], ["Ga", 0.3333, 1.0, 0.1665], ["Ga", 0.1667, 0.1667, 0.1665], ["Ga", 0.3333, 0.5, 0.1665], ["Ga", 0.5, 0.8333, 0.1665], ["Ga", 0.5, 0.3333, 0.1665], ["Ga", 0.6667, 0.6667, 0.1665], ["Ga", 0.8333, 1.0, 0.1665], ["Ga", 0.6667, 0.1667, 0.1665], ["Ga", 0.8333, 0.5, 0.1665], ["Ga", 0.0, 0.8333, 0.1665], ["Ga", 1.0, 0.3333, 0.1665], ["N", 0.0, 0.5, 0.1802], ["N", 0.1667, 0.8333, 0.1802], ["N", 0.0, 0.0, 0.1802], ["N", 0.1667, 0.3333, 0.1802], ["N", 0.3333, 0.6667, 0.1802], ["N", 0.3333, 0.1667, 0.1802], ["N", 0.5, 0.5, 0.1802], ["N", 0.6667, 0.8333, 0.1802], ["N", 0.5, 0.0, 0.1802], ["N", 0.6667, 0.3333, 0.1802], ["N", 0.8333, 0.6667, 0.1802], ["N", 0.8333, 0.1667, 0.1802], ["Ga", 0.0, 0.5, 0.222], ["Ga", 0.1667, 0.8333, 0.222], ["Ga", 0.0, 0.0, 0.222], ["Ga", 0.1667, 0.3333, 0.222], ["Ga", 0.3333, 0.6667, 0.222], ["Ga", 0.3333, 0.1667, 0.222], ["Ga", 0.5, 0.5, 0.222], ["Ga", 0.6667, 0.8333, 0.222], ["Ga", 0.5, 0.0, 0.222], ["Ga", 0.6667, 0.3333, 0.222], ["Ga", 0.8333, 0.6667, 0.222], ["Ga", 0.8333, 0.1667, 0.222], ["N", 0.1667, 0.6667, 0.2357], ["N", 0.3333, 1.0, 0.2357], ["N", 0.1667, 0.1667, 0.2357], ["N", 0.3333, 0.5, 0.2357], ["N", 0.5, 0.8333, 0.2357], ["N", 0.5, 0.3333, 0.2357], ["N", 0.6667, 0.6667, 0.2357], ["N", 0.8333, 1.0, 0.2357], ["N", 0.6667, 0.1667, 0.2357], ["N", 0.8333, 0.5, 0.2357], ["N", 0.0, 0.8333, 0.2357], ["N", 1.0, 0.3333, 0.2357], ["H", 0.3333, 1.0, 0.2575], ["H", 0.1667, 0.1667, 0.2575], ["H", 0.3333, 0.5, 0.2575], ["H", 0.5, 0.8333, 0.2575], ["H", 0.6667, 0.6667, 0.2575], ["H", 0.6667, 0.1667, 0.2575], ["H", 0.8333, 0.5, 0.2575], ["H", 0.0, 0.8333, 0.2575], ["H", 1.0, 0.3333, 0.2575], ["O", 0.7025, 0.3593, 0.9624], ["Al", 0.5461, 0.7118, 0.8362], ["N", 0.089, 0.4158, 0.9112], ["Ho", 0.9163, 0.6035, 0.731], ["N", 0.4713, 0.5117, 0.9562], ["O", 0.1545, 0.8413, 0.6391], ["N", 0.3059, 0.3222, 0.9048], ["O", 0.6888, 0.3462, 0.6434], ["O", 0.1589, 0.327, 0.9625], ["Ho", 0.362, 0.5405, 0.7849], ["Al", 0.3113, 0.9564, 0.6577], ["O", 0.5142, 0.0444, 0.9575], ["N", 0.7902, 0.0654, 0.9083], ["N", 0.8447, 0.1359, 0.6897], ["O", 0.9375, 0.8549, 0.9054], ["O", 0.3658, 0.6402, 0.6395], ["Ho", 0.7824, 0.8096, 0.7867], ["O", 0.976, 0.4746, 0.6376], ["O", 0.8297, 0.1459, 0.6367], ["O", 0.5911, 0.238, 0.6997], ["Ho", 0.692, 0.2015, 0.9296], ["Al", 0.6634, 0.3253, 0.7332], ["Ho", 0.3335, 0.0434, 0.9395], ["O", 0.8625, 0.1851, 0.9604], ["Al", 0.3108, 0.3462, 0.944], ["O", 0.4698, 0.2784, 0.8561], ["Ho", 0.6176, 0.4692, 0.9284], ["Al", 0.0746, 0.3669, 0.8277], ["Ho", 0.5921, 0.8952, 0.8847], ["Al", 0.8667, 0.5054, 0.9492], ["Ho", 0.0128, 0.3231, 0.66], ["N", 0.0473, 0.2295, 0.8545], ["Al", 0.428, 0.2209, 0.7737], ["Ho", 0.5876, 0.6556, 0.7166], ["Al", 0.1664, 0.1453, 0.6564], ["O", 0.4173, 0.7432, 0.8518], ["Al", 0.8069, 0.9979, 0.9435], ["N", 0.6733, 0.5058, 0.735], ["O", 0.4551, 0.3951, 0.7849], ["N", 0.3417, 0.1745, 0.7398], ["O", 0.2525, 0.6649, 0.7957], ["O", 0.4534, 0.5253, 0.8422], ["Ho", 0.4939, 0.3219, 0.6714], ["Ho", 0.263, 0.2306, 0.8272], ["O", 0.7329, 0.8177, 0.744], ["O", 0.906, 0.2803, 0.8056], ["O", 0.986, 0.8248, 0.7189], ["Ho", 0.2058, 0.9424, 0.7326], ["Al", 0.4888, 0.6883, 0.9459], ["N", 0.1947, 0.3225, 0.6409], ["O", 0.5194, 0.2362, 0.9148], ["O", 0.1521, 0.6844, 0.7393], ["N", 0.1366, 0.5269, 0.8486], ["N", 0.836, 0.6515, 0.9556], ["Al", 0.7979, 0.7473, 0.881], ["Al", 0.1988, 0.9441, 0.8095], ["O", 0.418, 0.6888, 0.9107], ["Al", 0.0242, 0.3521, 0.9481], ["O", 0.3235, 0.205, 0.9616], ["O", 0.6664, 0.8636, 0.6386], ["O", 0.4827, 0.7517, 0.6901], ["Al", 0.0013, 0.2082, 0.7819], ["Al", 0.121, 0.6852, 0.7772], ["Ho", 0.1069, 0.8704, 0.8707], ["O", 0.9939, 0.014, 0.6392], ["Ho", 0.2665, 0.64, 0.71], ["Al", 0.8501, 0.513, 0.6517], ["O", 0.3785, 0.5694, 0.7389], ["Al", 0.2566, 0.6988, 0.833], ["N", 0.0177, 0.5024, 0.9622], ["Al", 0.3596, 0.4803, 0.6529], ["Al", 0.8294, 0.9945, 0.658], ["O", 0.0958, 0.4209, 0.7007], ["Al", 0.9372, 0.2798, 0.7197], ["Ho", 0.1927, 0.6403, 0.9304], ["O", 0.8146, 0.4312, 0.9142], ["O", 0.9564, 0.9778, 0.9578], ["Ho", 0.5557, 0.171, 0.8289], ["N", 0.3287, 0.1368, 0.6454], ["N", 0.3605, 0.1144, 0.8055], ["O", 0.8382, 0.3594, 0.7281], ["O", 0.5662, 0.7351, 0.7996], ["N", 0.1239, 0.1037, 0.6935], ["N", 0.713, 0.8233, 0.8573], ["N", 0.1156, 0.8473, 0.7778], ["Al", 0.3897, 0.2259, 0.8901], ["O", 0.7229, 0.5965, 0.8009], ["O", 0.9485, 0.535, 0.7792], ["Ho", 0.665, 0.1463, 0.6691], ["O", 0.2245, 0.8377, 0.8367], ["O", 0.1379, 0.8571, 0.9565], ["O", 0.117, 0.0065, 0.8354], ["O", 0.6538, 0.5851, 0.8912], ["O", 0.7539, 0.3805, 0.8325], ["O", 0.8934, 0.0335, 0.7969], ["Ho", 0.2367, 0.2835, 0.7234], ["Ho", 0.0447, 0.2001, 0.8982], ["N", 0.6544, 0.8419, 0.9568], ["N", 0.0101, 0.2037, 0.7437], ["Ho", 0.8372, 0.0653, 0.8388], ["O", 0.8451, 0.6553, 0.6368], ["O", 0.2672, 0.8799, 0.6918], ["N", 0.4767, 0.9613, 0.6447], ["O", 0.1106, 0.7038, 0.8967], ["O", 0.5043, 0.4786, 0.6377], ["O", 0.6339, 0.0505, 0.8514], ["Ho", 0.9826, 0.8135, 0.6719], ["Al", 0.6339, 0.4734, 0.7738], ["O", 0.8834, 0.6701, 0.8611], ["Ho", 0.656, 0.5074, 0.8441], ["Ho", 0.9613, 0.5157, 0.8756], ["Al", 0.498, 0.8072, 0.6548], ["O", 0.8132, 0.8599, 0.6816], ["O", 0.2728, 0.0429, 0.8955], ["Ho", 0.3043, 0.5133, 0.8781], ["Ho", 0.9123, 0.9911, 0.7194], ["Al", 0.8215, 0.3829, 0.796], ["N", 0.1725, 0.3341, 0.7992], ["Al", 0.9635, 0.828, 0.9423], ["N", 0.641, 0.3008, 0.7758], ["O", 0.3476, 0.6922, 0.9639], ["O", 0.3957, 0.4413, 0.688], ["O", 0.9059, 0.587, 0.6849]]}, "definitions": "The barrier for holes is the channel's valence edge less the insulator's, and that for electrons is the insulator's conduction edge less the channel's. By our own rule, the glass's valence edge passes over one filled level for every 20 anions, which in oxides usually puts it 0.2 to 0.7 eV under the highest, and with nitrogen can put it further. Its conduction edge passes over up to as many empty levels that are spread over fewer than ten atoms.", "run_times": ["r²SCAN and HSE06 on the channel's crystal in our DFT code (4 atoms): 11 s on 16 vCPUs (Intel Xeon).", "melt, quench and vibrations of the glass with PET-MAD, 6 runs (115 atoms): 997 to 1,130 s each on 4 vCPUs (Intel Xeon).", "r²SCAN relaxation of the glass in our DFT code, 6 runs (115 atoms): 181 to 377 s each on 16 vCPUs (AMD EPYC).", "levels of the glass in our DFT code, once with HSE06 and twice with dielectric-dependent PBE0, 6 runs (115 atoms): 211 to 402 s each on 16 vCPUs (AMD EPYC).", "melt and quench of the insulator on the channel with PET-MAD, 10 runs (291 atoms): 711 to 1,648 s each on 16 vCPUs (AMD EPYC, Intel Xeon).", "r²SCAN relaxation of the stack in our DFT code, 10 runs (381 atoms): 417 to 1,278 s each on 16 vCPUs (AMD EPYC, Intel Xeon)."]}